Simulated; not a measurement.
{"formula": "CeFeRhSi2", "space_group": "I-4m2", "property": "magnetic ground state among collinear orders", "method": {"name": "r²SCAN", "program": "dft", "known_error": "On compounds of Ce, Yb and the actinides in our tests, it told rightly whether a magnet has a net moment or is an antiferromagnet in 29 of 41, and gave moments to 30 of 43 that have no magnetic order. Its competing phases and elements may have used any of our builds. Put on one zero, their energies agreed within 0.13 meV per atom in nine of ten, but about one magnetic run in fifty ended in another state."}, "notes": ["The moments are spins alone, and a site's is that within a sphere whose radius is about 0.4 of its atom's shortest bond.", "r²SCAN leaves the 4f electron of trivalent Ce at the Fermi level, which can make an insulator a metal. A partly filled 4f shell has several states in r²SCAN, and a calculation can end in one that is up to 0.1 eV per atom above the lowest. r²SCAN puts the magnetic metals Cr, Fe and Co too low in energy beside many of their compounds, so one that has been made can seem unstable, most of all where that element is among its competing phases.", "Plain r²SCAN's moments in the antiferromagnetic metals that we tested were about right where the measured ones are large, but 1 to 2 μB too high where those are about 2 μB or less. Plain r²SCAN also gives moments, small or large, to many metals that have no magnetic order.", "The moment on Ce is the spin alone, without the orbital moment, which opposes the spin and is usually larger."], "caution": "Some of these results are doubtful; see the notes after them.", "values": {"magnetic_order": "antiferromagnetic", "kind_of_order_is_decided_in_this_method": true, "net_moment_μB_per_formula_unit": 0.0, "site_moments_μB": {"Ce": [0.79, -0.79], "Fe": [1.48, -1.48], "Si": [0.03, -0.03, 0.0]}, "list_of_orders": [{"order": "the ground state's order (spins opposed in half of the Fe–Fe pairs at 4.06 Å, half at 5.68 Å, half of the Ce–Ce pairs at 4.06 Å and 3/4 of the Ce–Fe pairs at 3.18 Å)", "energy_meV_per_magnetic_atom": -7.8}, {"order": "Ce opposed to Fe (spins opposed in none of the Fe–Fe pairs at 4.06 Å, none at 5.68 Å, none of the Ce–Ce pairs at 4.06 Å and all of the Ce–Fe pairs at 3.18 Å) (0.3 μB on Fe)", "energy_meV_per_magnetic_atom": 0}, {"order": "spins opposed in half of the Fe–Fe pairs at 4.06 Å, half at 5.68 Å, half of the Ce–Ce pairs at 4.06 Å and 1/4 of the Ce–Fe pairs at 3.18 Å (0.9 μB on Fe)", "energy_meV_per_magnetic_atom": 11.9}]}, "structure": {"cell": {"a": 4.081, "c": 9.849}, "sites": [["Ce", "2a", 0, 0, 0], ["Fe", "2c", 0, 0.5, 0.25], ["Rh", "2d", 0, 0.5, 0.75], ["Si", "4e", 0, 0, 0.3699]], "relaxed_in": "r²SCAN", "starting_structure": "a calculated one, made by putting other elements into a structure from the Materials Project or the Crystallography Open Database and relaxing it with the learned potential PET-OMat"}, "ground_state": {"method": "r²SCAN", "program": "dft", "energy_above_hull_meV_per_atom": 15}, "notes_on_the_results": {"notes": ["By their coarse meshes of k-points, the list's energies can be several meV off.", "Fe spins are opposed in half of the Fe–Fe pairs at 4.08 Å and in half at 5.71 Å. Ce spins are opposed in half of the Ce–Ce pairs at 4.08 Å and in half at 5.71 Å. The spins form (101) layers 0.9 to 2.8 Å apart, two up and two down.", "This is the lowest state found from 12 collinear starts. The list's distances and energies, per Ce or Fe atom, are from rougher runs with fewer k-points, on the structure relaxed from parallel spins. With the two compared states relaxed and with the full k-points, this state lies 103 meV per Ce or Fe atom below parallel spins. The list leaves out further states, from +13.6 up.", "In its magnetic order, a distortion strains the crystal by up to 0.3% and shifts atoms by up to 0.02 Å, which is averaged out in the structure that is given."]}}